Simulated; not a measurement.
{"film": "amorphous InGaZnO₄ (cooled at 270 K/ps)", "defect": "one added H", "method": "Plane-wave PAW DFT in VASP 6.6.1, with the potentials In_d, Ga_d_GW, Zn, O and H, at 450 eV, in a periodic amorphous cell of about 72 metal atoms, made self-consistent at the one k-point (¼, ¼, ¼). Each run begins with a rough one in PBEsol, which in a charged cell gives a BRMIX warning, as it starts from neutral atoms. Every run is a single point at a structure that r²SCAN relaxed in our DFT code, in a cell that a learned potential had quenched. A defect's structure is a minimum from a search about one site. It needn't be the lowest there, nor its charge the stable one. The cell has one defect for about 100 O, and a uniform background cancels any charge. Its O are matched to the perfect film's by the least movement, which also names any vacant site, and a distance from the defect is from the nearest of that site and its H. r²SCAN and LAK are meta-GGAs, and HSE06 is a screened hybrid. A quadrupole coupling, as NMR sees it, is C_Q = eQV_zz/h, where V_zz is the largest principal value in size of the electric field gradient at the nucleus, with the atoms at rest and no spin. η is that tensor's asymmetry, from 0 to 1, and near 1 the sign of C_Q means little. Q is 2.85783 for ²H, −25.58 for ¹⁷O, 772 for ¹¹⁵In, 107 for ⁷¹Ga and 122 for ⁶⁷Zn, in mb (Pyykkö, Mol. Phys. 116, 1328, 2018), the last good to 8%. The cores are frozen, so their polarisation is left out. The atoms described are any H, any hydroxyl's O, the nearest metal to any H on metal and, where electrons are trapped, the nearby metal or pair of metals whose spheres gain most s electrons in r²SCAN. Beside an H, those must also match the metals that hold the electrons in our DFT code. If that leaves no O or no metal, the most changed one is added, which is that within 4 Å whose 1s level the defect moves most, up or down. In, Ga and Zn count as bonded to O within 2.65, 2.35 and 2.5 Å, and to H within 2.45, 2.2 and 2.25, and H to O within 1.3.", "film's_making": "The film is modelled by 8 cubic, periodic and stoichiometric cells of 168 atoms, with no surface and no hydrogen of their own. A learned potential cooled each from a melt, at 270 K/ps from 1,900 to 700 K, at no pressure. r²SCAN relaxed the cells to zero pressure, though a cube keeps a shear stress of about 1 GPa, and aged them: it put a vacancy (neutral, and +2) or a proton at each O, or a hydride beside each metal atom, relaxed, undid that and relaxed again, and kept any form that was over 0.04 eV lower with no O–O or metal–metal bond. A wider search can still find lower ones. A sputtered or ALD film isn't made so, and its structure may differ.", "known_errors": "Against PySCF's r²SCAN with all electrons in 11 small molecules, the gradients at In, Ga and Zn were on average 10 to 12% too small with the usual potentials, and 2 to 4% with semicore ones, which free the next s and p shells. With either they were about 4% too small at O, and 3% too large at H. In four cells of amorphous InGaZnO₄, semicore potentials raised In's by 10%, Ga's by 9% and Zn's by 4%. No value here is corrected for that. In five defects' cells with the usual potentials, a cutoff of 600 eV or four k-points moved an element's in r²SCAN by under 1% on average. No larger cell was tried, and no second code has repeated a film.", "lab_check": "Against seven measured couplings of Zn, Ga and O in crystalline oxides and hydroxides, r²SCAN's median miss was 20%, which misses our bar of 15%, LAK's 20% and HSE06's 18%. r²SCAN's were 20 to 26% too small at three Ga, 43% at the one Zn, and up to 17% too large at three O. With semicore potentials, which we tried afterwards, its median miss was 18%. We found none at In or H, or in a film.", "series": "Quadrupole couplings: added H atoms in amorphous InGaZnO₄ (cooled at 270 K/ps)", "cell": {"name": "cell 5, site 114", "atoms_with_no_defect": "In24 Ga24 Zn24 O96", "side_Å": 12.91, "film's_density_g/cm³": 5.75}, "charge": "−1", "hydrogen_is": "a hydroxyl", "atoms_within_4_Å_of_the_defect_or_described_below,_by_their_numbers_in_this_cell,_xyz_in_Å": "H 168: 0.00 0.00 0.00; O 102: -0.71 0.17 -0.63; Ga 45: 0.01 -0.56 -2.41; O 76: 0.96 -1.82 -1.39; Ga 47: -2.46 0.49 0.50; Zn 59: -0.45 2.26 -1.17; O 86: -1.55 0.20 2.08; O 77: 1.29 -0.54 2.31; O 114: 0.29 2.58 0.80; Ga 41: -0.39 -1.20 2.51; O 91: -0.97 -2.40 1.18; Zn 63: 1.33 1.39 2.17; Ga 25: 0.31 -2.94 -0.05; O 116: 0.42 1.21 -2.86; O 85: -2.34 2.22 -0.14; Zn 50: 2.77 -1.49 1.35; O 98: -1.67 -1.28 -2.92; O 107: -3.56 -0.41 -0.63; O 158: 2.95 1.91 1.03; O 163: 1.77 -3.17 1.05; Ga 43: 1.91 3.34 0.31; Zn 57: -1.50 3.36 1.28; Ga 37: -3.02 -1.73 -1.81; In 6: -1.27 4.56 -2.19", "about_this_form": ["In r²SCAN this form's highest filled level lies over the conduction edge or within 0.3 eV of it, so in a larger cell the band may take its electrons.", "The perfect film here is a lower form of the cell, to which the search for this defect led.", "Its H is bonded as at charge +1, and metals nearby trap the two further electrons. Except in Ga-rich films with no In, such forms nearly always lie over their site's form at +1 in HSE06, even with the Fermi level at the conduction edge."], "nuclei": [{"nucleus": "²H of atom 168", "is": "a hydroxyl's H", "neighbours_(and_how_many_O_each_metal_has)": "nearest O at 0.966 and 2.48 Å; its O has Ga at 2.05 Å (5 O), Ga at 2.10 Å (5 O), Zn at 2.18 Å (4 O)", "C_Q_MHz": {"r²SCAN": 0.3, "LAK": 0.301, "HSE06": 0.302}, "η": {"r²SCAN": 0.04, "LAK": 0.04, "HSE06": 0.04}}, {"nucleus": "¹⁷O of atom 102", "is": "a hydroxyl's O", "neighbours_(and_how_many_O_each_metal_has)": "Ga at 2.05 Å (5 O), Ga at 2.10 Å (5 O), Zn at 2.18 Å (4 O); H at 0.966 Å", "from_the_defect_Å": 0.97, "in_the_perfect_film": "Ga at 1.84 Å (4 O), Ga at 1.89 Å (5 O), Zn at 1.95 Å (5 O)", "moved_from_there_Å": 0.32, "in_the_perfect_film_in_r²SCAN": {"C_Q_MHz": 3.65, "η": 0.76}, "C_Q_MHz": {"r²SCAN": -6.74, "LAK": -7.09, "HSE06": -6.73}, "η": {"r²SCAN": 0.58, "LAK": 0.52, "HSE06": 0.6}}, {"nucleus": "¹¹⁵In of atom 6", "is": "a metal with a share of the trapped electrons", "neighbours": "O at 2.16, 2.20, 2.25 and 2.30 Å; nearest metal Zn at 2.64 Å", "from_the_defect_Å": 5.22, "in_the_perfect_film": "O at 2.07, 2.08, 2.15, 2.17 and 2.26 Å; nearest metal Zn at 2.91 Å", "moved_from_there_Å": 0.82, "s_electrons_gained_in_r²SCAN": 0.13, "in_the_perfect_film_in_r²SCAN": {"C_Q_MHz": 443, "η": 0.58}, "C_Q_MHz": {"r²SCAN": 167, "LAK": 175, "HSE06": 183}, "η": {"r²SCAN": 0.47, "LAK": 0.63, "HSE06": 0.56}}, {"nucleus": "⁶⁷Zn of atom 59", "is": "a metal with a share of the trapped electrons", "neighbours": "O at 2.13, 2.15, 2.17 and 2.18 Å; nearest metal In at 2.64 Å", "from_the_defect_Å": 2.59, "in_the_perfect_film": "O at 1.95, 1.96, 2.17, 2.27 and 2.29 Å; nearest metal Ga at 2.75 Å", "moved_from_there_Å": 0.56, "s_electrons_gained_in_r²SCAN": 0.06, "in_the_perfect_film_in_r²SCAN": {"C_Q_MHz": -32.6, "η": 0.95}, "C_Q_MHz": {"r²SCAN": 16.2, "LAK": 17.0, "HSE06": 17.0}, "η": {"r²SCAN": 0.55, "LAK": 0.6, "HSE06": 0.61}}], "other_atoms_within_4_Å": {"columns": "the atom (and its neighbours), its distance from the defect in Å, C_Q in MHz in the perfect film in r²SCAN, the same here in r²SCAN, LAK and HSE06, and η here in r²SCAN", "rows": ["Ga 45 (5 O) 2.47 14.3 -15.5 -15.8 -16.1 0.41", "O 76 (InGa2) 2.48 5.22 4.97 4.60 5.18 0.36", "Ga 47 (5 O, was 4 O) 2.56 12.1 26.3 26.8 27.2 0.51", "O 86 (Ga3) 2.60 5.24 4.70 4.36 4.94 0.36", "O 77 (GaZn2, was InGaZn2) 2.70 -2.77 -3.36 -3.20 -3.50 0.89", "O 114 (GaZn3) 2.72 2.97 2.56 2.29 2.68 0.78", "Ga 41 (4 O) 2.80 15.0 -18.0 -18.0 -19.0 0.68", "O 91 (InGa2) 2.85 4.82 4.61 4.32 4.79 0.64", "Zn 63 (4 O) 2.90 24.6 23.4 23.6 23.7 0.14", "Ga 25 (4 O) 2.96 16.4 16.7 16.6 17.2 0.56", "O 116 (In2GaZn) 3.14 -2.67 -2.68 -2.53 -2.90 0.16", "O 85 (GaZn3) 3.23 2.07 3.18 3.05 3.32 0.23", "Zn 50 (4 O) 3.42 20.6 20.2 20.4 20.5 0.94", "O 98 (Ga2Zn) 3.60 -3.14 3.84 3.59 4.01 0.95", "O 107 (Ga3, was Ga2) 3.64 4.77 5.21 4.93 5.39 0.24", "O 158 (In2GaZn) 3.66 -2.09 -2.18 -1.98 -2.33 0.88", "O 163 (InGaZn, was InGaZn2) 3.78 2.42 3.54 3.36 3.71 0.51", "Ga 43 (4 O) 3.86 23.3 18.2 18.3 19.1 0.25", "Zn 57 (4 O) 3.89 28.2 32.1 32.6 32.3 0.59", "Ga 37 (4 O) 3.93 19.7 23.1 23.1 24.1 0.51"]}, "run_times": ["r²SCAN ground state, with core levels and field gradients, in VASP, 2 runs (168 to 169 atoms): 575 to 639 s each on 16 vCPUs (Intel Xeon).", "LAK ground state, with core levels and field gradients, in VASP (169 atoms): 651 s on 16 vCPUs (Intel Xeon).", "HSE06 ground state, with core levels and field gradients, in VASP (169 atoms): 3,907 s on 16 vCPUs (AMD EPYC)."]}